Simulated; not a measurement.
{"formula": "YPO4", "space_group": "I4_1/amd", "property": "relaxed structure and ground state", "method": {"name": "revPBE", "program": "dft", "in_general": "The crystal is relaxed with density functional theory in a plane-wave PAW code, using revPBE, a GGA functional, with spin. DFT starts from a learned potential's guess (PET-MAD or PET-OMat) where that lies near the starting structure, and from the starting structure too where the guess goes far. A few collinear magnetic orders are tried wherever a moment survives, and the relaxation keeps the starting symmetry unless such an order lowers it. All this is at 0 K, for perfectly ordered crystals, without zero-point energy, spin–orbit coupling, a Hubbard U or long-range dispersion forces."}, "structure": {"origin_choice": 2, "cell": {"a": 7.045, "c": 6.074}, "sites": [["Y", "4a", 0, 0.75, 0.125], ["P", "4b", 0, 0.25, 0.375], ["O", "16h", 0, 0.077, 0.2141]], "relaxed_in": "revPBE", "starting_structure": "a measured one from the Crystallography Open Database", "before_relaxation": {"space_group": "I4_1/amd", "origin_choice": 2, "cell": {"a": 6.882, "c": 6.018}, "sites": [["Y", "4a", 0, 0.75, 0.125], ["P", "4b", 0, 0.25, 0.375], ["O", "16h", 0, 0.0749, 0.2147]]}}, "values": {"volume_Å3_per_atom": 12.56, "density_g_per_cm3": 4.05, "formation_energy_eV_per_atom": -2.852, "band_gap_eV": 5.87, "least_direct_gap_eV": 5.9, "magnetic_order": "none"}, "measured": ["Measured at an unlisted temperature: a = 6.882 Å and c = 6.018 Å (Milligan et al., Inorganica Chimica Acta 60, 39, 1982; COD 1530427). The relaxed volume is 5.8% larger. In the measured cell, the relaxed fractional coordinates put every atom within 0.02 Å of its measured place."], "notes_on_the_results": {"notes": ["Relaxed YPO₄: space group I4_1/amd, 12 atoms in the primitive cell, 12.56 Å³ per atom, 4.05 g/cm³", "Neighbours: Y has 8 O (4 at 2.37 and 4 at 2.39 Å) [distorted YO₈ triangular dodecahedron]. P has 4 O at 1.56 Å. O has 1 P at 1.56 Å and 2 Y at 2.37 and 2.39 Å. The shortest Y–Y distance is 3.84 Å.", "Formation energy: −2.852 eV per atom, from hcp Y (space group P6_3/mmc), black P (space group Cmce; measured enthalpies usually start from red P or else from white P, which lies higher) and O₂ molecules.", "Magnetism: no moments survive from a start with parallel spins.", "Band gap (revPBE): 5.87 eV, indirect, from Γ to a point near k = (0.36, 0.36, 0). The least direct gap is 5.90 eV, at Γ. Here k is in the reciprocal axes of the conventional cell."]}, "run_times": {"this_calculation": ["revPBE single point, 2 runs (12 atoms): 4 s (4×4×4 k-mesh, spin-polarised) and 5 s (256 k-points) on 4 vCPUs (AMD EPYC).", "revPBE relaxation (12 atoms, 4×4×4 k-mesh, 7 steps): 5 s on 4 vCPUs (AMD EPYC).", "revPBE single point with band energies, 3 runs (12 atoms, 4×4×4 k-mesh): from 4 s (bands at 10 k-points) to 6 s (bands at 28 k-points) on 4 vCPUs (AMD EPYC), summing to 15 s.", "Together these used 1.9 vCPU-minutes."]}}